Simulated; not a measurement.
{"formula": "CaAg6Ge2", "space_group": "P4/mmm", "property": "relaxed structure and formation energy", "method": {"name": "r²SCAN", "program": "dft", "known_error": "On alloys and other crystals with few anions or none in our tests, it missed measured formation enthalpies by 0.05 eV per atom and volumes by 1.5% on average. Its competing phases and elements may have used any of our builds. Put on one zero, their energies agreed within 0.13 meV per atom in nine of ten, but about one magnetic run in fifty ended in another state."}, "notes": ["A learned potential took the relaxation's first steps, and DFT finished it. No distortion of lower symmetry was looked for, except any that an order of spins or orbitals brings, so the crystal may be unstable against one.", "The hull is built from a list of measured and predicted phases of these elements, in the same method. Most of those were relaxed by a learned potential and then loosely by DFT, which in a few left the potential's cell as it was.", "In our tests the cohesive energies of 22 transition metals missed by 0.4 eV per atom on average, and a compound carries its elements' errors in proportion.", "The states at the Fermi level are averaged over about 0.1 eV.", "A label such as Ag1 counts that element's sites, in the structure's order.", "The formation energy is relative to fcc Ca, fcc Ag and diamond Ge.", "Our list of phases has no other structure of this formula, so none was compared."], "values": {"formation_energy_eV_per_atom": -0.153, "energy_above_hull_meV_per_atom": 34, "cohesive_energy_eV_per_atom": 3.16, "band_gap_eV": 0.0, "states_at_fermi_level_per_eV_per_atom": 0.31, "unenhanced_sommerfeld_coefficient_mJ_per_K2_per_mol_of_atoms": 0.74, "density_g_per_cm3": 8.05, "volume_Å3_per_atom": 19.08, "magnetic_order": "none", "dimensions_of_bonding": 3, "is_polar": false, "nearest_neighbours_Å": {"Ge–Ge": 2.41, "Ag–Ge": 2.63, "Ag–Ag": 2.89, "Ca–Ge": 3.27}, "neighbours": {"Ca": "8 Ge at 3.27 Å and 8 Ag at 3.46 Å", "Ag1": "12 Ag (8 at 2.89 and 4 at 3.04 Å) [cuboctahedron]", "Ag2": "12 Ag (8 at 2.89 and 4 at 3.04 Å)", "Ag3": "2 Ge at 2.63 Å, 8 Ag (4 at 2.89 and 4 at 3.04 Å) and 2 Ca at 3.46 Å", "Ge": "1 Ge at 2.41 Å, 4 Ag at 2.63 Å and 4 Ca at 3.27 Å"}, "lowest_mixture_of_other_formulas": [{"formula": "Ag", "share_of_atoms": 0.667}, {"formula": "CaGe2", "space_group": "R-3m", "share_of_atoms": 0.333, "formation_energy_eV_per_atom": -0.56, "structure_is_from": "the Materials Project"}], "energy_above_that_mixture_meV_per_atom": 34}, "structure": {"cell": {"a": 4.302, "c": 9.277}, "sites": [["Ca", "1a", 0, 0, 0], ["Ag", "1b", 0, 0, 0.5], ["Ag", "1d", 0.5, 0.5, 0.5], ["Ag", "4i", 0, 0.5, 0.2924], ["Ge", "2h", 0.5, 0.5, 0.1297]], "relaxed_in": "r²SCAN", "before_relaxation": {"source": "a calculated one from the Alexandria database", "space_group": "P4/mmm", "cell": {"a": 4.4, "c": 9.145}, "sites": [["Ca", "1a", 0, 0, 0], ["Ag", "1b", 0, 0, 0.5], ["Ag", "1d", 0.5, 0.5, 0.5], ["Ag", "4i", 0, 0.5, 0.2904], ["Ge", "2h", 0.5, 0.5, 0.133]]}}, "notes_on_the_results": {"notes": ["The relaxed crystal is itself among the listed phases, one from Alexandria.", "No lower state came from starting with parallel spins."]}, "run_times": {"relaxation_and_ground_state": ["The learned potential PET-MAD, first guess at the structure, which DFT may not use (9 atoms): 16 s on 4 vCPUs (AMD EPYC).", "r²SCAN single point, 5 runs (9 atoms): from 9 s (192 k-points, light settings) to 18 s (512 k-points) on 4 vCPUs (AMD EPYC), summing to 68 s.", "r²SCAN relaxation (9 atoms, 216 k-points, 5 steps): 24 s on 4 vCPUs (AMD EPYC).", "r²SCAN single point with band energies (9 atoms, 294 k-points, bands at 144 k-points): 13 s on 16 vCPUs (AMD EPYC).", "Together these used 11 vCPU-minutes."]}}